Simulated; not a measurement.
{"formula": "TiNbVSn", "space_group": "F-43m", "property": "optical response and colour of a metal", "method": {"name": "r²SCAN", "program": "dft", "known_error": "In our tests on 21 metals, its reflectance near 633 nm missed the measured one by 4 percentage points in the median, but by 19 to 28 in copper, TiN and AuAl₂, and in an earlier test by 38 in VN."}, "notes": ["The spectrum is that of independent particles, without local fields or spin–orbit coupling. The free electrons' damping isn't calculated, but taken as 0.1 eV. The transitions between bands are smeared by 0.1 eV, and their lifetimes, which would smooth peaks and dips, are left out.", "A reflectance is a flat surface's at normal incidence, and the colour is that of its mirror reflection in daylight. They and ε are means over polarisations. The film is free-standing and has that mean ε, and the sunlight is AM1.5G. The sphere is far smaller than the wavelength, and a value for a range is a mean over photon energy. The dip is the lowest clear local minimum from 390 to 750 nm, and its place is only rough.", "These are the figures of the magnetic order that is given, and can change much with that order. The plasma energy and colour can be far off if the moments are false.", "The remaining notes are on the crystal's structure and ground state.", "r²SCAN can give a metal moments that are too large, or that the real one lacks, and can choose the wrong order."], "caution": "Some of these results are doubtful; see the notes after them.", "structure": {"cell": {"a": 6.521}, "sites": [["Ti", "4a", 0, 0, 0], ["Nb", "4c", 0.25, 0.25, 0.25], ["V", "4b", 0.5, 0.5, 0.5], ["Sn", "4d", 0.75, 0.75, 0.75]], "relaxed_in": "r²SCAN", "starting_structure": "a calculated one from the Alexandria database"}, "values": {"unscreened_plasma_energy_of_free_electrons_eV": null, "lowest_plasmon_eV": null, "interband_onset_eV": null, "reflectance_percent": {"450 nm": 59, "550 nm": 51, "633 nm": 49, "650 nm": 49}, "permittivity_at_633_nm": {"ε1": 13, "ε2": 20}, "dip_in_reflectance": {"wavelength_nm": 620, "reflectance_percent": 49}, "interband_ε2": {"0.5 eV": 42, "0.75 eV": 28, "1 eV": 38, "1.25 eV": 30, "1.5 eV": 22, "2 eV": 20, "3 eV": 29, "5 eV": 11}, "colour_CIELAB": {"L*": 77, "a*": 0, "b*": -7, "C*": 7}, "sunlight_absorbed_by_an_opaque_piece_percent": 46, "daylight_through_a_10_nm_film_percent": 18, "absorption_of_a_small_sphere_in_water_um2_per_um3": {"400 to 700 nm": 7.6, "700 to 1350 nm": 3.8}, "mean_interband_ε2_from_800_to_2500_nm": 31}, "ground_state": {"method": "r²SCAN", "program": "dft", "energy_above_hull_meV_per_atom": 42, "magnetic_order": "ferrimagnetic"}, "notes_on_the_results": {"notes": ["In this method it is a semimetal, whose few free carriers depend on how the Fermi level is smeared. Their plasma energy comes out about 0.4 eV, which is too rough to count as a value, and the plasmon gets none either.", "Up to 8 eV, the mean ε₂ of the transitions between bands has local peaks of 38 at 1.0 eV and 32 at 2.7 eV. It is already over 1 at 0.3 eV, the lowest energy that is looked at, so no onset is given.", "The absorption of a small sphere of it in water has no strong, clear peak between 0.5 and 5 eV, but rises to 47 μm² per μm³ by 5 eV. The sphere's plasmon needs ε₁ near −3.5 and a small ε₂."]}, "run_times": {"this_property": ["r²SCAN single point with independent-particle optics (4 atoms, 8×8×8 k-mesh, 63 bands, k·p interpolation between the k-points, spin-polarised): 30 s on 4 vCPUs (AMD EPYC)."]}}